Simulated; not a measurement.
{"formula": "RbTlHgCl6", "space_group": "P312", "property": "electric field gradients and quadrupole couplings", "method": {"name": "r²SCAN+rVV10", "program": "dft", "known_error": "These runs use's own PAW data, which differ from the ground state's."}, "notes": ["The gradients are for atoms at rest. Vzz is the tensor's principal value of largest size. A coupling is the size of eQVzz/h, for the isotope's tabulated quadrupole moment Q (Stone, IAEA, INDC(NDS)-0833, 2021).", "Spin–orbit coupling is left out, which can move the gradients at and beside Tl and Hg. In our tests it moved some heavy elements' by next to nothing, and Bi's in Bi₂Se₃ by over half.", "We haven't compared a gradient at Tl and Hg with measurement, so the known error doesn't cover it.", "The remaining notes are on the crystal's structure and ground state.", "The gap of a halide in r²SCAN+rVV10 is typically 25 to 35% too narrow, by our tests."], "structure": {"cell": {"a": 6.834, "c": 7.016}, "sites": [["Rb", "1a", 0, 0, 0], ["Tl", "1d", "1/3", "2/3", 0.5], ["Hg", "1f", "2/3", "1/3", 0.5], ["Cl", "6l", 0.0076, 0.3773, 0.2826]], "relaxed_in": "r²SCAN+rVV10", "starting_structure": "a calculated one from the Alexandria database"}, "values": {"sites": {"Rb": {"Vzz_1e21_V_per_m2": -1.57, "asymmetry": 0.0, "isotope": "87Rb", "quadrupole_coupling_size_MHz": 5.08, "highest_NQR_line_MHz": 2.54}, "Tl": {"Vzz_1e21_V_per_m2": -1.04, "asymmetry": 0.0}, "Hg": {"Vzz_1e21_V_per_m2": 1.05, "asymmetry": 0.0, "Vzz_axis": "along c", "isotope": "201Hg", "quadrupole_coupling_size_MHz": 9.81, "highest_NQR_line_MHz": 4.91}, "Cl": {"Vzz_1e21_V_per_m2": -11.7, "asymmetry": 0.78, "isotope": "35Cl", "quadrupole_coupling_size_MHz": 23.2, "highest_NQR_line_MHz": 12.7}}}, "ground_state": {"method": "r²SCAN+rVV10", "program": "dft", "energy_above_hull_meV_per_atom": 31, "magnetic_order": "none"}, "run_times": {"this_property": ["r²SCAN+rVV10 single point with electric field gradients (9 atoms, 150 k-points): 35 s on 4 vCPUs (Intel Xeon)."]}}